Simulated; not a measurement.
{"formula": "Be2SnGeAs4", "space_group": "I-4", "property": "relaxed structure and formation energy", "method": {"name": "r²SCAN", "program": "dft", "known_error": "On compounds other than oxides and halides in our tests, it missed measured formation enthalpies by 0.06 eV per atom and volumes by 1.6% on average. Its competing phases and elements may have used one too. Put on one zero, their energies agreed within 0.13 meV per atom in nine of ten, but about one magnetic run in fifty ended in another state."}, "notes": ["A learned potential took the relaxation's first steps, and DFT finished it. No distortion of lower symmetry was looked for, except any that an order of spins or orbitals brings, so the crystal may be unstable against one.", "The values with spin–orbit coupling rest on a further run, with no atom moved. All the others leave it out.", "The hull is built from a list of measured and predicted phases of these elements, in the same method. Most of those were relaxed by a learned potential and then loosely by DFT, which in a few left the potential's cell as it was.", "A label such as Be1 counts that element's sites, in the structure's order.", "Our list of phases has no other structure of this formula, so none was compared.", "With spin–orbit coupling a gap in r²SCAN is usually too narrow, so it needn't be nearer the real one than the gap without."], "values": {"formation_energy_eV_per_atom": -0.238, "energy_above_hull_meV_per_atom": 11, "cohesive_energy_eV_per_atom": 3.51, "band_gap_eV": 0.94, "gap_is_direct": false, "least_direct_gap_eV": 1.23, "density_g_per_cm3": 5.03, "volume_Å3_per_atom": 21.01, "magnetic_order": "none", "formation_energy_with_spin_orbit_eV_per_atom": -0.237, "band_gap_with_spin_orbit_eV": 0.84, "least_direct_gap_with_spin_orbit_eV": 1.12, "dimensions_of_bonding": 3, "is_polar": false, "nearest_neighbours_Å": {"Be–As": 2.26, "Ge–As": 2.45, "Sn–As": 2.59}, "neighbours": {"Be1": "4 As at 2.26 Å [BeAs₄ tetrahedron, angles 101 to 114°]", "Be2": "4 As at 2.29 Å [BeAs₄ tetrahedron]", "Sn": "4 As at 2.59 Å [SnAs₄ tetrahedron]", "Ge": "4 As at 2.45 Å [GeAs₄ tetrahedron, angles 107 to 114°]", "As": "2 Be at 2.26 and 2.29 Å, 1 Ge at 2.45 Å and 1 Sn at 2.59 Å"}, "shortest_distances_of_other_pairs_Å": {"Be–Sn": 3.9, "Be–Ge": 3.9, "Be–Be": 3.91, "Sn–Ge": 3.91}, "lowest_mixture_of_other_formulas": [{"formula": "BeGeAs2", "space_group": "I-42d", "share_of_atoms": 0.5, "formation_energy_eV_per_atom": -0.244, "structure_is_from": "the Materials Project"}, {"formula": "BeSnAs2", "space_group": "I-42d", "share_of_atoms": 0.5, "formation_energy_eV_per_atom": -0.252, "structure_is_from": "the Materials Project"}], "energy_above_that_mixture_meV_per_atom": 11}, "structure": {"cell": {"a": 5.509, "c": 11.079}, "sites": [["Be", "2a", 0, 0, 0], ["Be", "2c", 0, 0.5, 0.25], ["Sn", "2b", 0, 0, 0.5], ["Ge", "2d", 0, 0.5, 0.75], ["As", "8g", 0.21, 0.2363, 0.1298]], "relaxed_in": "r²SCAN", "before_relaxation": {"source": "a calculated one from the Open Quantum Materials Database", "space_group": "I-4", "cell": {"a": 5.563, "c": 11.158}, "sites": [["Be", "2a", 0, 0, 0], ["Be", "2c", 0, 0.5, 0.25], ["Sn", "2b", 0, 0, 0.5], ["Ge", "2d", 0, 0.5, 0.75], ["As", "8g", 0.2064, 0.2365, 0.1296]]}}, "notes_on_the_results": {"notes": ["Through its 4 As, each Be shares corners with 4 Be (Be–As–Be 119°), 4 Sn and 4 Ge. Through its 4 As, Sn shares corners with 8 Be and 4 Ge. Through its 4 As, Ge shares corners with 8 Be and 4 Sn.", "The formation energy is relative to hcp Be, grey Sn, diamond Ge and black As (not its usual form).", "No moments survive from a start with parallel spins.", "The band gap is indirect, from Γ to a point near k = (0, 0, 0.83). The least direct gap lies at Γ. Here k is in the reciprocal axes of the conventional cell.", "At its size, the gap in r²SCAN is typically 20 to 40% too narrow, by our tests, and can be under half the real one."]}, "run_times": {"relaxation_and_ground_state": ["r²SCAN single point, 3 runs (8 atoms): from 7 s (75 k-points) to 13 s (245 k-points) on 4 vCPUs (AMD EPYC), summing to 29 s.", "r²SCAN relaxation (8 atoms, 128 k-points, 5 steps): 14 s on 4 vCPUs (AMD EPYC).", "r²SCAN single point with band energies, 2 runs (8 atoms, 128 k-points): 9 s (bands at 9 k-points) and 27 s (bands at 127 k-points) on 4 vCPUs (AMD EPYC).", "r²SCAN+SOC single point with band energies (8 atoms, 75 k-points, bands at 10 k-points): 19 s on 4 vCPUs (AMD EPYC).", "r²SCAN+SOC single point with band energies (8 atoms, 75 k-points, with a search for the band edges over many further k-points): 17 s on 16 vCPUs (AMD EPYC).", "Together these used 11 vCPU-minutes."]}}